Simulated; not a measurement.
{"formula": "SrAuAl4Ge2", "space_group": "R-3m", "property": "optical response and colour of a metal", "method": {"name": "r²SCAN", "program": "dft", "known_error": "In our tests on 21 metals, its reflectance near 633 nm missed the measured one by 4 percentage points in the median, but by 19 to 28 in copper, TiN and AuAl₂, and in an earlier test by 38 in VN."}, "notes": ["The spectrum is that of independent particles, without local fields or spin–orbit coupling. The free electrons' damping isn't calculated, but taken as 0.1 eV. The transitions between bands are smeared by 0.1 eV, and their lifetimes, which would smooth peaks and dips, are left out.", "A reflectance is a flat surface's at normal incidence, and the colour is that of its mirror reflection in daylight. They and ε are means over polarisations. The film is free-standing and has that mean ε, and the sunlight is AM1.5G. The sphere is far smaller than the wavelength, and a value for a range is a mean over photon energy. The dip is the lowest clear local minimum from 390 to 750 nm, and its place is only rough.", "The lowest plasmon is taken as the first energy at which ε₁ rises through zero with an ε₂ under 2, or under 5 if that zero is sharp. The strongest peak of energy loss can lie far higher. Over 8 eV ε₁ often grazes zero, so the plasmon can be many eV wide, and another zero could have counted. Its energy hasn't been tested against measurement."], "structure": {"cell": {"a": 4.213, "c": 33.104}, "sites": [["Sr", "3a", 0, 0, 0], ["Au", "3b", 0, 0, 0.5], ["Al", "6c", 0, 0, 0.1934], ["Al", "6c", 0, 0, 0.4209], ["Ge", "6c", 0, 0, 0.2714]], "relaxed_in": "r²SCAN", "starting_structure": "a calculated one, made by putting other elements into a structure from the Materials Project or the Crystallography Open Database and relaxing it with the learned potential PET-OMat"}, "values": {"unscreened_plasma_energy_of_free_electrons_eV": 3.35, "least_unscreened_plasma_energy_over_polarisations_eV": 2.64, "polarisation_of_plasmon_and_onset": "across c", "lowest_plasmon_eV": 13.97, "interband_onset_eV": null, "reflectance_percent": {"450 nm": 46, "550 nm": 43, "633 nm": 39, "650 nm": 38}, "permittivity_at_633_nm": {"ε1": 13, "ε2": 11}, "dip_in_reflectance": {"wavelength_nm": 710, "reflectance_percent": 35}, "interband_ε2": {"0.5 eV": 24, "0.75 eV": 16, "1 eV": 9.1, "1.25 eV": 9.1, "1.5 eV": 9.6, "2 eV": 11, "3 eV": 17, "5 eV": 7.4}, "colour_CIELAB": {"L*": 72, "a*": -4, "b*": -4, "C*": 6}, "sunlight_absorbed_by_an_opaque_piece_percent": 56, "daylight_through_a_10_nm_film_percent": 29, "width_of_hyperbolic_range_eV": 0.0, "absorption_of_a_small_sphere_in_water_um2_per_um3": {"400 to 700 nm": 8.8, "700 to 1350 nm": 6.6}, "mean_interband_ε2_from_800_to_2500_nm": 12}, "ground_state": {"method": "r²SCAN", "program": "dft", "energy_above_hull_meV_per_atom": 0, "magnetic_order": "none"}, "notes_on_the_results": {"notes": ["The free electrons' plasma energy is 3.35 eV (3.7 across c and 2.6 along c). The plasmon is given for light polarised across c, where the crystal conducts best. That polarisation's ε₁ first rises through zero at 1.05 eV, but with an ε₂ of 13 that is too damped to count as a plasmon. The lowest zero that is sharp, or has little loss, is the plasmon at 13.97 eV.", "Up to 8 eV, the mean ε₂ of the transitions between bands has local peaks of 24 at 0.5 eV, 20 at 2.6 eV and 23 at 4.0 eV. For light polarised across c, the ε₂ of the transitions between bands is already over 1 at 0.3 eV, the lowest energy that is looked at, so no onset is given. A clear window, in which it stays under 1 just above the plasmon, is looked for only where the plasmon lies under 5 eV.", "At 633 nm, by axis, ε is 12 + 7.7i across c and 14 + 17i along c. Depending on the polarisation, it reflects 36% across c and 46% along c, a contrast of 10 points.", "Between 0.5 and 5 eV, a small sphere of it in water absorbs with its most prominent peak at 1.64 eV, where its cross-section for each volume is 7.1 μm² per μm³ and ε is 6.5 + 8.3i for the polarisation that absorbs most. By 5 eV that cross-section has risen further, to 49. The sphere's plasmon needs ε₁ near −3.5 and a small ε₂.", "From 0.65 eV to 1.05 eV, ε₁ is negative for one polarisation and positive for another, and that is the widest of several such stretches. But to count as hyperbolic it has to be larger in size than ε₂ in both, and no such range is 0.05 eV wide. Within that stretch it comes nearest at 0.85 eV, where ε is −7.6 + 18i across c and 3.8 + 8.3i along c."]}, "run_times": {"this_property": ["r²SCAN single point with independent-particle optics (8 atoms, 432 k-points, 54 empty bands, k·p interpolation between the k-points): 11 min on 4 vCPUs (AMD EPYC)."]}}